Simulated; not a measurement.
{"formula": "AuIrS2", "space_group": "P6_3/mmc", "property": "dielectric response", "method": {"name": "r²SCAN perturbation theory, at 0 K", "program": "dft", "known_error": "In our tests against measurements, in r²SCAN, electronic permittivities over 5, in transition metals' compounds, were typically 16% too high (12 crystals), and static ones under 20 in those compounds were 13% off (10, mostly measured at room temperature)."}, "notes": ["In our tests on crystals that have gaps under 1.5 eV and no Pb or Bi, the electronic permittivity was up to 40% off.", "The indices and the reflectance, at normal incidence, hold well below the gap and above the vibrations, and the polarisability is by Clausius and Mossotti's relation. A single permittivity is a mean over directions, and the single index and the reflectance follow from the mean electronic permittivity. The principal indices are listed lowest first, and the birefringence is their spread.", "Tensors have x along a and y in the plane of a and b, and a Born tensor is that of the atom at its site's listed position, with a row for each direction of the field.", "The listed frequencies are harmonic, at Γ and transverse, with each degenerate set given once. Stability away from Γ wasn't calculated.", "The values leave out spin–orbit coupling.", "The remaining notes are on the crystal's structure and ground state.", "The gap in r²SCAN is typically 20 to 30% too narrow, by our tests."], "caution": "Some of these results are doubtful; see the notes after them.", "values": {"static_permittivity": 11.1, "electronic_permittivity": 10.8, "ionic_permittivity": 0.27, "refractive_index": 3.29, "principal_refractive_indices": [3.229, 3.229, 3.414], "birefringence": 0.185, "reflectance_below_the_gap": 0.285, "electronic_polarisability_Å3_per_formula_unit": 14.1, "static_permittivity_tensor": [[10.7, 0, 0], [0, 10.7, 0], [0, 0, 11.9]], "electronic_permittivity_tensor": [[10.4, 0, 0], [0, 10.4, 0], [0, 0, 11.7]], "born_charges_e": [{"site": "Au", "mean": -0.19, "tensor": [[-0.55, 0, 0], [0, -0.55, 0], [0, 0, 0.52]]}, {"site": "Ir", "mean": -0.21, "tensor": [[0.34, 0, 0], [0, 0.34, 0], [0, 0, -1.3]]}, {"site": "S", "mean": 0.2, "tensor": [[0.11, 0, 0], [0, 0.11, 0], [0, 0, 0.39]]}], "infrared_active_frequencies_cm-1": [80, 153, 380, 409], "permittivity_that_each_adds": [0.17, 0.08, 0.0, 0.01], "other_optical_frequencies_cm-1": [28, 64, 118, 121, 326, 341, 359, 409, 448, 457], "highest_polar_longitudinal_frequency_cm-1": 410}, "structure": {"cell": {"a": 3.58, "c": 13.851}, "sites": [["Au", "2c", "1/3", "2/3", 0.25], ["Ir", "2a", 0, 0, 0], ["S", "4f", "1/3", "2/3", 0.0837]], "relaxed_in": "r²SCAN", "starting_structure": "a calculated one from the Alexandria database"}, "ground_state": {"method": "r²SCAN", "program": "dft", "energy_above_hull_meV_per_atom": 0, "magnetic_order": "none"}, "notes_on_the_results": {"notes": ["The k-mesh may be coarse for the vibrations. It wasn't refined further, since a small error in their forces would change the static permittivity by under 4%.", "Of the 0.27 that the ions add to the mean permittivity, 0.17 comes from the vibration at 80 cm⁻¹ (kinetic energy 56% Au and 38% Ir) and 0.08 from that at 153 cm⁻¹ (51% Ir and 49% Au). The polar vibrations' mean frequency, weighted by what each adds and taken over inverse squares, is 94 cm⁻¹.", "The lowest optical vibration's kinetic energy is 77% Ir and 23% S, and the highest one's 100% S.", "The structure's symmetry forbids piezoelectricity."]}, "run_times": {"this_property": ["r²SCAN DFPT Γ-point phonons, permittivity and Born charges with their ground state (8 atoms, 128 k-points, 300-point k-mesh for the density and further k-points of its own for the field's response): 21 s on 16 vCPUs (AMD EPYC)."]}}